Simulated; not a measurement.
{"formula": "TaV2", "space_group": "Fd-3m", "property": "the elastic constants, and the bulk, shear and Young's moduli, in a hybrid", "method": {"name": "small strains in a hybrid, starting from the crystal as relaxed in B3LYP", "program": "dft", "run_in": "B3LYP", "in_general": "The crystal is strained slightly along each independent direction, in the hybrid that relaxed it and its own magnetic order. Each cell's atoms are relaxed on a coarse k-mesh, and r²SCAN's change of stress on a fine one corrects for that, except in a magnetic or correlated insulator, or where a strain nearly closes r²SCAN's gap. The moduli are Hill's means at 0 K. The DFT code relaxes the crystal and each strained cell's atoms, and gives the stresses. Our own scripts combine them and fit the constants.", "caveats": ["Those differ slightly, which adds to the error of any difference between the runs, and can by itself fail a check."]}, "caution": "Some of these results are doubtful; see the notes after them.", "structure": {"origin_choice": 2, "cell": {"a": 7.131}, "sites": [["Ta", "8a", 0.125, 0.125, 0.125], ["V", "16d", 0.5, 0.5, 0.5]], "relaxed_in": "B3LYP", "starting_structure": "a measured one from the Crystallography Open Database"}, "values": {"bulk_modulus_in_GPa": null, "shear_modulus_in_GPa": null, "Young's_modulus_in_GPa": null}, "notes_on_the_results": {"notes": ["There are no reliable elastic constants in B3LYP. A strained cell lies 4.0 meV per atom lower than it would if its stress were linear in the strain, so the stresses give no reliable elastic constants. That can happen where a strain lets an open shell's orbitals or spins settle into another state, or where the crystal is near an instability.", "A linear fit to the stresses all the same gives, in GPa, C₁₁ = 223, C₁₂ = 181, C₄₄ = −13.1 (atoms relaxed under strains of about 2%). By those the crystal would be mechanically unstable. These numbers may be far off, and don't count as results."]}, "run_times": {"this_calculation": ["r²SCAN relaxation in a fixed cell for the elastic constants, 3 runs (6 atoms, 14×14×14 k-mesh, spin-polarised): from 12 s (1 step) to 4.7 min (3 steps) on 16 vCPUs, summing to 7.7 min.", "B3LYP relaxation in a fixed cell for the elastic constants, 3 runs (6 atoms, 5×5×5 k-mesh, spin-polarised): from 53 s (1 step) to 4.1 min (3 steps) on 16 vCPUs (AMD EPYC), summing to 8.3 min.", "r²SCAN single point for the elastic constants, 10 runs (6 atoms, spin-polarised): from 5 s (5×5×5 k-mesh) to 12 s (6×6×6 k-mesh) on 4 vCPUs (Intel Xeon), summing to 87 s.", "r²SCAN single point for the elastic constants (6 atoms, 14×14×14 k-mesh, spin-polarised): 44 s on 4 vCPUs (Intel Xeon).", "r²SCAN single point for the elastic constants, 4 runs (6 atoms, 14×14×14 k-mesh, spin-polarised): 41 to 73 s each on 16 vCPUs, summing to 3.6 min.", "B3LYP single point for the elastic constants, 3 runs (6 atoms, 6×6×6 k-mesh, spin-polarised): 3.0 to 6.3 min each on 16 vCPUs, summing to 16 min.", "Together these used 9.5 vCPU-hours."]}}